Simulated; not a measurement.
{"formula": "V3Mo", "space_group": "Fm-3m", "property": "optical response and colour of a metal", "method": {"name": "r²SCAN", "program": "dft", "known_error": "In our tests on 21 metals, its reflectance near 633 nm missed the measured one by 4 percentage points in the median, but by 19 to 28 in copper, TiN and AuAl₂, and in an earlier test by 38 in VN."}, "notes": ["The spectrum is that of independent particles, without local fields or spin–orbit coupling. The free electrons' damping isn't calculated, but taken as 0.1 eV. The transitions between bands are smeared by 0.1 eV, and their lifetimes, which would smooth peaks and dips, are left out.", "A reflectance is a flat surface's at normal incidence, and the colour is that of its mirror reflection in daylight. They and ε are means over polarisations. The film is free-standing and has that mean ε, and the sunlight is AM1.5G. The sphere is far smaller than the wavelength, and a value for a range is a mean over photon energy. The dip is the lowest clear local minimum from 390 to 750 nm, and its place is only rough.", "These are the figures of the magnetic order that is given, and can change much with that order. The plasma energy and colour can be far off if the moments are false. Its magnetic order, with its orbitals, has less symmetry than the structure, and so adds to any difference between polarisations. Domains, or warmth, would average that part out.", "The lowest plasmon is taken as the first energy at which ε₁ rises through zero with an ε₂ under 2, or under 5 if that zero is sharp. The strongest peak of energy loss can lie far higher. Over 8 eV ε₁ often grazes zero, so the plasmon can be many eV wide, and another zero could have counted. Its energy hasn't been tested against measurement."], "caution": "The crystal's structure or ground state is in some doubt; see the notes after the results.", "values": {"unscreened_plasma_energy_of_free_electrons_eV": 5.2, "lowest_plasmon_eV": 10.8, "interband_onset_eV": null, "reflectance_percent": {"450 nm": 55, "550 nm": 58, "633 nm": 58, "650 nm": 58}, "permittivity_at_633_nm": {"ε1": 1.8, "ε2": 27}, "dip_in_reflectance": {"wavelength_nm": 420, "reflectance_percent": 53}, "interband_ε2": {"0.5 eV": 139, "0.75 eV": 77, "1 eV": 32, "1.25 eV": 23, "1.5 eV": 24, "2 eV": 27, "3 eV": 22, "5 eV": 12}, "colour_CIELAB": {"L*": 81, "a*": -1, "b*": 3, "C*": 3}, "sunlight_absorbed_by_an_opaque_piece_percent": 35, "daylight_through_a_10_nm_film_percent": 16, "width_of_hyperbolic_range_eV": null, "absorption_of_a_small_sphere_in_water_um2_per_um3": {"400 to 700 nm": 10, "700 to 1350 nm": 4.6}, "mean_interband_ε2_from_800_to_2500_nm": 52}, "structure": {"cell": {"a": 6.06}, "sites": [["V", "4a", 0, 0, 0], ["V", "8c", 0.25, 0.25, 0.25], ["Mo", "4b", 0.5, 0.5, 0.5]], "relaxed_in": "r²SCAN", "starting_structure": "a calculated one from the Open Quantum Materials Database"}, "ground_state": {"method": "r²SCAN", "program": "dft", "energy_above_hull_meV_per_atom": 14, "magnetic_order": "antiferromagnetic"}, "notes_on_the_results": {"notes": ["The mean ε₁ first rises through zero at 1.59 eV, but with an ε₂ of 26 that is too damped to count as a plasmon. The lowest zero that is sharp, or has little loss, is the plasmon at 10.80 eV.", "Up to 8 eV, the mean ε₂ of the transitions between bands has local peaks of 27 at 2.1 eV, 29 at 3.9 eV and 4.9 at 7.5 eV. It is already over 1 at 0.3 eV, the lowest energy that is looked at, so no onset is given. A clear window, in which it stays under 1 just above the plasmon, is looked for only where the plasmon lies under 5 eV.", "The absorption of a small sphere of it in water has no strong, clear peak between 0.5 and 5 eV, but rises to 26 μm² per μm³ by 5 eV. The sphere's plasmon needs ε₁ near −3.5 and a small ε₂.", "From 1.54 eV to 1.81 eV, ε₁ is negative for one polarisation and positive for another, and that is the widest of several such stretches. But to count as hyperbolic it has to be larger in size than ε₂ in both, and no such range is 0.05 eV wide. Within that stretch it comes nearest at 1.64 eV, where ε is −1.8 + 26i at 55° from b and 2.0 + 27i at 35° from a.", "The order of its spins splits polarisations that the structure makes alike, so its contrast between polarisations and any hyperbolic range may owe something to that order, and aren't given as values.", "The remaining notes are on the crystal's structure and ground state.", "Another structure of this formula, one from OQMD in space group Cmcm, lies 6 meV per atom below the crystal.", "DFT often gives a metal weak moments that the real one lacks, so this one's may not be real.", "In its magnetic order, a distortion strains the crystal by up to 1.2%, which is averaged out in the structure that is given."]}, "run_times": {"this_property": ["r²SCAN single point with independent-particle optics (8 atoms, 2,048 k-points, 75 empty bands, spin-polarised): 13 min on 16 vCPUs (AMD EPYC)."]}}